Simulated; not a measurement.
{"formula": "RbCN3O6", "space_group": "P2_1/c", "property": "electric field gradients and quadrupole couplings", "method": {"name": "r²SCAN", "program": "dft", "known_error": "In our tests on 74 crystals, 83 quadrupole couplings of various elements lay typically 10% from the measured ones, and within 25% four times in five, though small ones can be far off."}, "notes": ["The gradients are for atoms at rest. Vzz is the tensor's principal value of largest size. A coupling is the size of eQVzz/h, for the isotope's tabulated quadrupole moment Q (Stone, IAEA, INDC(NDS)-0833, 2021). A site's number counts its element's sites in the structure's order.", "The remaining notes are on the crystal's structure and ground state.", "The gap in r²SCAN is typically 20 to 30% too narrow, by our tests."], "caution": "Some of these results are doubtful; see the notes after them.", "values": {"sites": {"Rb": {"Vzz_1e21_V_per_m2": 1.92, "asymmetry": 0.67, "isotope": "87Rb", "quadrupole_coupling_size_MHz": 6.19, "highest_NQR_line_MHz": 3.32}, "C": {"Vzz_1e21_V_per_m2": -5.88, "asymmetry": 0.06}, "N1": {"Vzz_1e21_V_per_m2": 1.25, "asymmetry": 0.2, "Vzz_axis": "at 29° to its shortest bond (to O)", "isotope": "14N", "quadrupole_coupling_size_MHz": 0.616, "highest_NQR_line_MHz": 0.493}, "N2": {"Vzz_1e21_V_per_m2": 1.2, "asymmetry": 0.21, "Vzz_axis": "at 28° to its shortest bond (to O)", "isotope": "14N", "quadrupole_coupling_size_MHz": 0.592, "highest_NQR_line_MHz": 0.475}, "N3": {"Vzz_1e21_V_per_m2": 1.39, "asymmetry": 0.45, "Vzz_axis": "at 29° to its shortest bond (to O)", "isotope": "14N", "quadrupole_coupling_size_MHz": 0.685, "highest_NQR_line_MHz": 0.591}, "O1": {"Vzz_1e21_V_per_m2": -20.9, "asymmetry": 0.99, "isotope": "17O", "quadrupole_coupling_size_MHz": 12.9, "highest_NQR_line_MHz": 3.43}, "O2": {"Vzz_1e21_V_per_m2": -21.8, "asymmetry": 0.78, "isotope": "17O", "quadrupole_coupling_size_MHz": 13.5, "highest_NQR_line_MHz": 3.69}, "O3": {"Vzz_1e21_V_per_m2": -21.3, "asymmetry": 0.9, "isotope": "17O", "quadrupole_coupling_size_MHz": 13.2, "highest_NQR_line_MHz": 3.55}, "O4": {"Vzz_1e21_V_per_m2": -20.9, "asymmetry": 0.94, "isotope": "17O", "quadrupole_coupling_size_MHz": 13.0, "highest_NQR_line_MHz": 3.46}, "O5": {"Vzz_1e21_V_per_m2": -21.9, "asymmetry": 0.77, "isotope": "17O", "quadrupole_coupling_size_MHz": 13.5, "highest_NQR_line_MHz": 3.72}, "O6": {"Vzz_1e21_V_per_m2": -21.1, "asymmetry": 0.94, "isotope": "17O", "quadrupole_coupling_size_MHz": 13.0, "highest_NQR_line_MHz": 3.48}}}, "structure": {"cell": {"a": 7.825, "b": 8.24, "c": 11.076, "beta": 124.46}, "sites": [["Rb", "4e", 0.1175, 0.113, 0.3751], ["C", "4e", 0.4036, 0.6138, 0.6216], ["N", "4e", 0.2735, 0.5312, 0.6533], ["N", "4e", 0.3207, 0.7322, 0.5127], ["N", "4e", 0.3909, 0.0612, 0.8062], ["O", "4e", 0.1295, 0.7493, 0.9357], ["O", "4e", 0.1377, 0.6075, 0.6526], ["O", "4e", 0.2951, 0.0802, 0.8636], ["O", "4e", 0.3103, -0.0035, 0.6845], ["O", "4e", 0.3039, 0.1148, 0.1805], ["O", "4e", 0.4371, 0.6846, 0.9958]], "relaxed_in": "r²SCAN", "starting_structure": "a calculated one from the Materials Cloud three-dimensional crystals database, as copied in the data set Massive Atomic Diversity"}, "ground_state": {"method": "r²SCAN", "program": "dft", "energy_above_hull_meV_per_atom": 472, "magnetic_order": "none"}, "notes_on_the_results": {"notes": ["By Löwdin's projections, N1's p orbital along the axis of Vzz holds 0.98 electrons, and the two across it 1.14 each on average; N2's p orbital along the axis of Vzz holds 0.98 electrons, and the two across it 1.15 each on average; N3's p orbital along the axis of Vzz holds 0.98 electrons, and the two across it 1.15 each on average. These counts move charge from anions to cations, so they compare only between sites with like neighbours, and to about 0.03 electron. In our tests an imbalance of under 0.2 electron followed the gradient poorly.", "Where the asymmetry is near 1, Vzz's sign and axis say little."]}, "run_times": {"this_property": ["r²SCAN single point with electric field gradients (44 atoms, 60 k-points): 26 s on 16 vCPUs (Intel Xeon).", "r²SCAN single point (44 atoms, 60 k-points): 28 s on 16 vCPUs (Intel Xeon).", "Together these used 14 vCPU-minutes."]}}